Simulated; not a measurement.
{"formula": "Na2MgSn2S6", "space_group": "C2/m", "property": "spin–orbit splittings at the band edges", "method": {"name": "r²SCAN with spin–orbit coupling", "program": "dft", "known_error": "In our tests on 11 semiconductors with no atom heavier than tellurium, r²SCAN's split-off energies were typically 5% under the measured ones (in Carrier and Wei, arXiv:cond-mat/0403409), while its gaps are usually too narrow, and its spin splittings have had only one test against measurement (Sakano et al., arXiv:1205.3005)."}, "notes": ["The bands, and so the gap, were made self-consistent with spin–orbit coupling, with no atom moved.", "The crystal has an inversion, which with time reversal keeps every level twofold, so no band's spins are split.", "Coordinates of k are in the reciprocal axes of the conventional cell.", "The remaining notes are on the crystal's structure and ground state.", "The gap in r²SCAN is typically 20 to 30% too narrow, by our tests."], "structure": {"cell": {"a": 6.449, "b": 11.175, "c": 7.113, "beta": 107.79}, "sites": [["Na", "4g", 0, 0.165, 0], ["Mg", "2c", 0, 0, 0.5], ["Sn", "4h", 0, 0.3321, 0.5], ["S", "4i", 0.2681, 0, 0.2918], ["S", "8j", 0.2398, 0.1717, 0.7142]], "relaxed_in": "r²SCAN", "starting_structure": "a calculated one from the Alexandria database"}, "values": {"r²SCAN_gap_without_the_coupling_eV": 2.05, "r²SCAN_gap_with_the_coupling_eV": 2.05, "valence_top_at": "near k = (0.14, 0.42, −0.35)", "conduction_bottom_at": "zone-boundary point k = (0.5, 0.5, −0.5)", "valence_spin_splitting_meV": 0, "valence_spin_splitting_coefficient_α_eV_Å": 0, "conduction_spin_splitting_meV": 0, "conduction_spin_splitting_coefficient_α_eV_Å": 0}, "ground_state": {"method": "r²SCAN", "program": "dft", "energy_above_hull_meV_per_atom": 0, "magnetic_order": "none"}, "notes_on_the_results": {"notes": ["Without the coupling, neither edge is a threefold level that lies clear of the other bands, so no split-off energy is given."]}, "run_times": {"this_property": ["r²SCAN+SOC single point with band energies (11 atoms, 36 k-points, with a search for the band edges over many further k-points): 14 s on 16 vCPUs (Intel Xeon)."]}}